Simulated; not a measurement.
{"formula": "CdP2", "space_group": "I4_122", "property": "point defect", "of": {"defect": "C on P's site"}, "method": {"name": "r²SCAN supercell at one k-point, searched from several starting structures in PBEsol, corrected for its size, and set against HSE06's band edges", "program": "VASP 6.6.1, with our DFT code for the band edges and the permittivity, and pydefect 0.10.1 for the correction", "known_error": "Twenty-four acceptors' levels were 0.26 eV from measured ones on average, and mostly too deep; formation energies were 0.5 eV off for Schottky and Frenkel pairs, nearly all in halides, and a like calculation of neutral oxygen vacancies was 0.8 eV off."}, "notes": ["Charges from +1 to −1 were calculated, in a supercell of 48 atoms whose images lie 11.0 Å apart. There, at one mean-value k-point, away from Γ, VASP relaxed ten defect structures with PBEsol, and then, with r²SCAN, the best at each charge that the defect held. A relaxation stops, often at its first step in the second functional, once it is predicted to gain under 4 meV more in the first or 8 meV in the second, and that gain is counted. One that runs out of steps may have up to 50 meV left. The size correction (after Kumagai and Oba) uses a static permittivity of 12.7 to 14.9 by axis.", "Only the nearest neighbours are listed, so longer bonds may be left out."], "structure": {"cell": {"a": 7.75, "c": 4.481}, "sites": [["Cd", "4a", 0, 0, 0], ["P", "8f", 0.4234, 0.25, 0.125]], "relaxed_in": "r²SCAN", "starting_structure": "a calculated one from the Alexandria database"}, "values": {"host_band_gap_eV": 1.37, "stable_charges": [1, -1], "further_charges_may_be_stable": true, "transition_levels": [{"charges": "+1/-1", "above_valence_band_eV": 0.45, "below_conduction_band_eV": 0.92}], "formation_energy_with_fermi_level_at_valence_band_top_eV": {"+1": 2.42, "0": 2.9, "-1": 3.32}, "formation_energy_with_fermi_level_in_mid_gap_eV": 2.63, "growth_for_these_energies": {"favours_the_defect": "most", "chemical_potentials_from_elements_at_0_K_eV": {"C": 0.0, "P": -0.23}, "in_equilibrium_with": ["elemental C", "solid Cd₃P₂ from the Materials Project"]}, "capture_of_a_carrier": {"charge_before": 0, "captures": "electron", "zero_phonon_line_eV": 0.96, "relaxation_energy_eV": 0.89, "mean_phonon_energy_meV": 26, "huang_rhys_factor": 33.9, "classical_barrier_to_nonradiative_capture_eV": 0.0, "emission_peak_if_radiative_eV": null, "emission_width_at_300_K_eV": null}}, "ground_state": {"method": "r²SCAN", "program": "our DFT code", "energy_above_hull_meV_per_atom": 20, "magnetic_order": "none"}, "notes_on_the_results": {"notes": ["Aligned by the mean electrostatic potential, HSE06's valence-band top lies 0.26 eV below r²SCAN's, and its conduction-band bottom 0.12 eV above r²SCAN's, whose gap is 0.99 eV with the supercell's settings. Unless it is said below, a deep level stays put while those edges move, so its depth changes by that edge's shift.", "The level (+1/−1) takes more than one electron at once, but there the charge 0 lies 0.03 eV higher, so near that a negative U isn't shown.", "At a charge of −1, it has 2 P at 1.82 Å and 2 Cd at 2.34 Å, where P had 2 P at 2.21 Å and 2 Cd at 2.63 Å. At a charge of +1, it has 2 P at 1.69 to 1.79 Å and 1 Cd at 2.29 Å, where P had 2 P at 2.21 Å and 2 Cd at 2.63 Å (of which 1 Cd is now 3.63 Å away), and lies 0.7 Å off the site.", "At a charge of 0 the defect can capture an electron from the conduction-band bottom, which frees 0.96 eV. The atoms then move, by 8.5 amu^½ Å in mass-weighted distance, and give 0.89 eV to phonons, so the emission peaks at 0.07 eV. Of that relaxation, 0.07 eV is the correction for the cell's size, mostly for the ions' polarisation beyond it. The motion and its forces are only those within the cell. By the forces that set off that motion, the phonons' mean energy is 26 meV, and so the Huang–Rhys factor is 34. That makes the band 0.36 eV wide at half its height in the cold, and 0.52 eV at 300 K. The two states' parabolas cross 0.00 eV up, which is the classical barrier to capture without light. Any error in HSE06's gap passes into these energies. This capture is at the level (0/−1), 0.42 eV above the valence-band top and 0.96 eV below the conduction-band bottom. That isn't among the levels above, since the state at a charge of 0 misses being stable by 0.03 eV where it comes nearest. In that state, with one unpaired electron and 58% of the atoms' spin on one C, it has 2 P at 1.77 Å and 1 Cd at 2.27 Å, where P had 2 P at 2.21 Å and 2 Cd at 2.63 Å (of which 1 Cd is now 3.27 Å away), and lies 0.5 Å off the site. Stiff modes rule the phonons' mean energy, so the Huang–Rhys factor is a lower bound. By these energies so much of what the capture frees goes to phonons that it would hardly give light, so its peak and width are only for information. In our tests in GaN, this method's emission peaks were 0.15 to 0.9 eV too low.", "The remaining notes are on the crystal's structure and ground state.", "The crystal lies 20 meV per atom above another structure of this formula, one from the Materials Project in space group P4_12_12.", "At its size, the gap in r²SCAN is typically 20 to 40% too narrow, by our tests, and can be under half the real one."]}, "run_times": {"this_property": ["Our DFT code, r²SCAN single point (6 atoms, 81 k-points): 5 s on 4 vCPUs (AMD EPYC).", "Our DFT code, HSE06 single point with band energies (6 atoms, 6×6×6 k-mesh, bands at 1 k-point): 45 s on 16 vCPUs (AMD EPYC).", "Our DFT code, r²SCAN single point with band energies (6 atoms, 192 k-points, bands at 4 k-points): 8 s on 4 vCPUs (AMD EPYC).", "Our DFT code, r²SCAN DFPT Γ-point phonons, permittivity and Born charges with their ground state (6 atoms, 108 k-points, 9×9×9 k-mesh for the density and further k-points of its own for the field's response): 92 s on 4 vCPUs (AMD EPYC).", "pydefect, finite-size charge corrections, 11 runs: 2 to 3 s each on 4 vCPUs (AMD EPYC), summing to 28 s.", "Its runs, timed or not, include those on the perfect crystal, and any on an element, but not those behind its hull of competing phases."]}}